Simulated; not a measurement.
{"defect": "a dangling bond on N, backed by two Si", "passivant": "H", "place": "5.3 Å into the amorphous Si₃N₄ from interface 1, the metal face, (0001), of Al₀.₂₅Ga₀.₇₅N under Si₃N₄", "stack": "Si₃N₄ on the polar faces of Al₀.₂₅Ga₀.₇₅N", "series": ["H on the dangling bonds in a stack of Si₃N₄ on the polar faces of Al₀.₂₅Ga₀.₇₅N", "H, at the dangling bond that H178 leaves in a stack of Si₃N₄ on the polar faces of Al₀.₂₅Ga₀.₇₅N, and in stacks of the same bonding, by the channel's share of Al"], "model": "The clean cell has 292 atoms and is 11.5 × 11.5 Å in the plane. It repeats 12 Å of Al₀.₂₅Ga₀.₇₅N and 11 Å of amorphous Si₃N₄, with no vacuum. In the plane the Al₀.₂₅Ga₀.₇₅N has r²SCAN's lattice constant of GaN (a = 3.184 Å). About a quarter of each plane's cations are Al, at random, but its band edges are an ordered alloy's. The film is one small network of about 3.0 g/cm³, which stands in for the glass. 10% of its atoms are H, which its band edges and permittivity leave out. Interface 1 has ten Ga–N and three Al–N bonds to the film. Interface 2 has seven N–Si bonds to the film, with three threefold N atoms left unbonded to it. Both faces' bonding was chosen by counting electrons, to fill every bond and to offset the crystal's polarisation. In r²SCAN the highest filled level, which lies mostly on N in the film, is 0.5 eV over the channel's valence edge. The cell has one twofold N atom, five fourfold N atoms and one fivefold Si atom. The cell has the bonds of a model of Si₃N₄ on the polar faces of GaN. That is one of 48 networks that were annealed by switching bonds under a model of springs, with 21 H atoms on chosen sorts of site. The learned potential PET-MAD relaxed the lowest, and r²SCAN chose among eight for a low energy, a clean gap, a small field in the channel and a usual density. The cell was aged until 47 anneals and pushes with PET-MAD proposed nothing that r²SCAN put 0.01 eV lower. r²SCAN then relaxed its atoms and its period. A real interface has many local structures, and this is only one.", "method": "Plane-wave PAW DFT in our DFT code, with waves that fade out about a cutoff of 510 eV and end at 561, the one k-point (¼, ¼, ¼) and 0.01 eV of Gaussian smearing. The meta-GGA r²SCAN and the screened hybrid HSE06 each relaxed all the atoms, at a fixed lattice. The learned potential PET-MAD, which knows no charge, relaxed 11 starts of the bare defect and 14 with the passivant, and proposed their forms. Rough neutral single points, and then the relaxed states' orbitals, suggested which charges could be stable with the Fermi level between about 0.3 and 5.0 eV on HSE06's scale below. No charge past ±4 was tried, nor past ±2 in a cell that differs from the clean one only by an O atom or an added H. r²SCAN relaxed the likeliest forms, and any that were built by rule, with the charge +1, 0 or −1 when bare and 0 with the passivant. In each charge that the passivated one held, it also relaxed any new form among the lowest two that another learned potential found from those forms and 32 or more distortions. A state of the lone interstitial had counted only by a dangling bond that the defect had made further out, so its charge and those beside it then had two more rounds of the search from distortions. HSE06 relaxed the lowest of them, and further starts. Each charge's lowest state was then solved again with a free spin and a search for lower electronic states. A charge counts only if it stays at the defect, and its periodic images are removed by this study's own solution of Komsa and Pasquarello's model for layered dielectrics. The single points are only of the charges that HSE06 holds. So small a cell can't show a shallow level. A layer's band edges are calculated apart, in the same functional on a k-mesh, and lined up by the potential at its inner atoms. They are the bulk material's, and lack a thin layer's confinement, though a monolayer's are those of the lone sheet. A crystal's have r²SCAN's shift from spin–orbit coupling, which nothing else has, and a glass's lie in the tails of its bands. No energy has vibrations or temperature.", "known_errors": "Against 10 measured activation energies of H₂'s reaction with dangling bonds and of the H's loss, with zero-point terms, HSE06 was 0.35 eV off on average (16% of their size). That missed our marks, but beat predicting no change between like cases. The others' mean misses were: HISS 0.36 eV (17%), r²SCAN 0.39 eV (18%). At the Si and Ge of a channel, its barriers counted from H₂ in the gas were on average 0.33 eV too low (21%), and its energies to free an H atom 0.48 eV too high (18%). Some of the measured barriers count from H₂ dissolved in the oxide, which could move that first error by 0.1 eV (6%) either way. Those are all in Si, SiGe, SiC or SiO₂, and no other material's, passivant's or step's energy was checked. r²SCAN's anharmonic X–H stretches were on average 2.6% from 12 measured ones, some of them on free surfaces. That failed our check, as it did no better between like cases than predicting no change. Against 10 measured levels of dangling bonds at Si and SiC under SiO₂, HSE06 was 0.58 eV off on average (28% of the gap). That failed our check, as it did no better between like cases than predicting no change. On Si its +1/0 levels were on average 0.31 eV too low (28%), and its 0/−1 levels 0.13 eV too high (12%). On SiC those of a C adatom over a second-layer C, which may not be the measured centre, were 2.01 eV too high (62%). On the hollow site, which was tried afterwards, its +1/0 level was 0.43 eV too low (13%), and its 0/−1 level 0.92 eV too high (28%). Against 46 measured levels of main-group defects in bulk crystals, placed in the middle of such stacks' channels, HSE06 gave a value for 43, and was 0.13 eV off on average (7% of the gap). That missed our marks, but beat predicting no change between like cases. Against 24 measured levels of transition metals placed likewise, HSE06 was 0.18 eV off on average (13% of the gap). That passed our check. Against 9 measured levels in insulators, which are less surely assigned, HSE06 gave a value for 7, and was 0.54 eV off on average (8% of the insulator's calculated gap), mostly too low. That missed our marks, but beat predicting no change between like cases. Against 36 measured valence offsets at insulators, HSE06 was 0.73 eV off on average (36% of their size), mostly too low. That missed our marks, but beat predicting no change between like cases. HSE06's isotropic hyperfine couplings were a median of 22% from 9 measured ones. That missed our marks, but beat predicting no change between like cases. This stack's HSE06 barrier for holes from Al₀.₂₅Ga₀.₇₅N into amorphous Si₃N₄, at its (0001) face, is 0.83 eV (19% of the latter layer's calculated gap) under one laboratory's measurement. This stack's HSE06 barrier for electrons from Al₀.₂₅Ga₀.₇₅N into amorphous Si₃N₄, at its (0001) face, is 0.70 eV (94%) over one laboratory's measurement. At the nitride's K centre (a dangling bond on Si with three N behind it), HSE06 had the neutral's spin on that Si, as measured, at 6 of 6 sites, and the measured negative U at 2 of 6 sites (with no value at 1). The mean of its two levels was 1.22 eV too low (27% of the gap). This is no independent check. A 4×4 k-mesh moved r²SCAN's formation energies of seven defects by up to 0.03 eV (about 1%) in a stack on Si that is 12 Å wide, and a Si vacancy's by 0.18 eV (about 5%) in one of 11 Å. The search for forms had one round unless the method says two, and it can miss a lower one, above all in a glass. After one round, a harder search put some charge over 0.1 eV lower in r²SCAN in 18 of 70 random defects, by 0.55 eV on average (19% of those formation energies) and up to 1.3. After two, a third round did so in 8 of 50 others, by 0.47 eV on average (23% of those formation energies) and up to 1.0. A state with fewer than two unpaired electrons had our DFT code's light search for lower electronic states, and its standard one lowered none of 180 such states. In 139 defects, VASP's r²SCAN levels on the same structures differed by 0.02 eV on average (0.8% of the first layer's HSE06 gap). In 73 cases drawn at random, a wider search from another seed found a passivated form over 0.1 eV lower in r²SCAN for 21, by up to 3.44 eV (74% of its binding energy). In 69 cases, VASP's r²SCAN binding energy on the same structures differed by 0.03 eV on average (0.5%).", "notes": ["The passivated site is the clean stack's own, which was built round this H.", "In each charge the search preferred forms in which the passivant stays as a cap on that atom. One with other bonds can be lower.", "At the valence edge the capped site is only metastable, as HSE06 puts it 1.92 eV over the bare defect and a separate proton. The energies given are the capped site's, and no form with the H as a proton beside the bare defect is counted.", "The lone interstitial: In HSE06's charge +1 it brings the new bond N245–H293. In HSE06's charge −1 it brings the new bonds H164–N175 and Si224–H293. In HSE06's charge 0 the defect's rebonding has left Si196 short of a bond, about 7 Å away and 0.7 Å into the amorphous Si₃N₄ from interface 2, the N face, (000-1), of Al₀.₂₅Ga₀.₇₅N under Si₃N₄. In HSE06's charge 0 the defect's rebonding has left Si224 short of a bond, about 4 Å away and 2.4 Å into the amorphous Si₃N₄ from interface 2, the N face, (000-1), of Al₀.₂₅Ga₀.₇₅N under Si₃N₄. In charge 0 an unpaired electron is centred there. A carrier on such an atom counts as staying at the defect, but the place given and the model of the images don't follow it there. In HSE06's charge −1 one of the stack's own H atoms has left its bond (N6–H164), which makes another defect. Its energy and levels include that reaction.", "In HSE06 the valence band of amorphous Si₃N₄ reaches into the gap of Al₀.₂₅Ga₀.₇₅N, to 0.53 eV, so a level or a Fermi level under that lies in that band.", "With the passivant: No other charge was run, as no form had an orbital at the defect that could take one in that range. This cell can't show a shallow level.", "The interstitial H that some binding energies count from isn't at the named place in every charge. In HSE06 its charge −1 lies 3.3 Å into the amorphous Si₃N₄."], "conventions": "Edges, levels and orbitals count from each functional's own valence edge of Al₀.₂₅Ga₀.₇₅N, where that layer comes nearest to the bare defect, though a lone interstitial inside that layer counts from the edge at its own place. A built-in field makes that edge vary with depth, which moves any energy that changes the charge. A binding energy is what it takes to remove the passivant, and a reaction energy is negative where passivation gives energy off. An energy at an edge or at mid-gap has the Fermi level there in Al₀.₂₅Ga₀.₇₅N, and each defect in its lowest held charge. Atoms keep their numbers in the clean stack, added ones follow those, and z runs across the layers. Each near atom is at its periodic image nearest the defect, so a bond may cross the cell's edge. An IAO charge is an atom's charge in our DFT code's intrinsic atomic orbitals.", "band_edges_eV": {"HSE06": {"Al₀.₂₅Ga₀.₇₅N": {"valence": 0.0, "conduction": 3.72}, "amorphous Si₃N₄": {"valence": 0.53, "conduction": 4.97}}, "HISS": {"Al₀.₂₅Ga₀.₇₅N": {"valence": 0.0, "conduction": 4.6}, "amorphous Si₃N₄": {"valence": 0.47, "conduction": 5.74}}, "TASK": {"Al₀.₂₅Ga₀.₇₅N": {"valence": 0.0, "conduction": 3.68}, "amorphous Si₃N₄": {"valence": 0.59, "conduction": 5.11}}, "r²SCAN": {"Al₀.₂₅Ga₀.₇₅N": {"valence": 0.0, "conduction": 2.9}, "amorphous Si₃N₄": {"valence": 0.61, "conduction": 4.16}}, "G₀W₀ from HSE06, in the bulk crystal, on HSE06's scale, with no like correction to the defect's levels": {"known_error": "G₀W₀'s edges aren't shown to be better than the hybrids'. It has no vertex terms or vibrations, its gap of Si is 1.41 eV, or 26% over the 1.12 measured at room temperature, and a start from r²SCAN made seven crystals' gaps 6 to 15% narrower.", "Al₀.₂₅Ga₀.₇₅N": {"valence": -0.83, "conduction": 3.66}}}, "binding_energy_eV": {"against a free H atom": {"with both in charge 0": {"HSE06": 4.45, "HISS": 4.49, "r²SCAN": 4.35}, "at the valence edge": {"HSE06": 2.46, "HISS": 2.12, "r²SCAN": 3.18}, "at mid-gap": {"HSE06": 4.32, "HISS": 4.42, "r²SCAN": 4.35}, "at the conduction edge": {"HSE06": 2.81, "HISS": 2.44, "r²SCAN": 3.05}}, "against interstitial H, as found at one place 5.7 Å into the amorphous Si₃N₄": {"at the valence edge, where HSE06 gives that the charge +1": {"HSE06": -1.92, "r²SCAN": -0.72}, "at mid-gap, where HSE06 gives that the charge +1": {"HSE06": 1.8, "r²SCAN": 1.89}, "at the conduction edge, where HSE06 gives that the charge −1": {"HSE06": -0.38, "r²SCAN": 0.06}}}, "reaction_energy_at_mid-gap_eV": {"exchanging atoms with H₂ molecules": {"HSE06": -2.06, "HISS": -2.16, "r²SCAN": -2.02}}, "effect on the gap of Al₀.₂₅Ga₀.₇₅N": {"bare, it has a deep level in the gap; with the passivant, it is neutral across the gap": ["HSE06", "HISS", "r²SCAN"]}, "lowest_held_charges_as_the_Fermi_level_rises_through_that_gap": {"bare": {"HSE06": ["+1", "0", "−1"], "HISS": ["+1", "0", "−1"], "TASK": ["+1", "0", "−1"], "r²SCAN": ["+1", "0", "−1"]}, "passivated": {"HSE06": ["0"], "HISS": ["0"], "r²SCAN": ["0"]}}, "charge_transition_levels_eV": {"bare": {"+1/0": {"HSE06": 1.99, "HISS": 2.37, "TASK": 0.98, "r²SCAN": 1.17}, "0/−1": {"HSE06": 2.08, "HISS": 2.55, "TASK": 1.54, "r²SCAN": 1.6}}, "passivated": "No deep level was found."}, "agreement_of_the_functionals": {"spread_of_the_binding_energy_at_mid-gap": "0.10 eV, or 2% of HSE06's binding energy", "all_give_the_reaction_with_the_elements_one_sign": true, "all_give_one_effect_on_the_gap": true}, "bare_at_mid-gap_in_HSE06": [{"charge": "+1", "net_spin_moment_mu_B": 0, "atoms": [{"atom": "N177", "bonds_angstrom": {"N241": 1.508, "Si191": 1.723, "Si223": 1.875}, "bond_angles_degrees": [104.8, 117.1, 135.7], "iao_charge": -0.71, "iao_charge_in_the_clean_stack": -1.01}], "new_bonds_angstrom": {"N177–N241": 1.51}, "largest_move_of_a_host_atom_angstrom": {"within 5 Å": 0.76, "beyond": 0.13}, "included_correction_for_periodic_images_eV": 0.13}], "passivated_in_HSE06": [{"charge": "0", "net_spin_moment_mu_B": 0, "atoms": [{"atom": "N177", "bonds_angstrom": {"H178": 1.023, "Si191": 1.687, "Si223": 1.803}, "bond_angles_degrees": [104.1, 112.3, 141.0], "iao_charge": -1.01, "iao_charge_in_the_clean_stack": -1.01}, {"atom": "H178", "bonds_angstrom": {"N177": 1.023}, "iao_charge": 0.31, "iao_charge_in_the_clean_stack": 0.31}], "distances_across_the_defect_angstrom": {"N177–H178": 1.02}, "largest_move_of_a_host_atom_angstrom": {"within 5 Å": 0.0, "beyond": 0.0}, "included_correction_for_periodic_images_eV": 0.0, "near_atoms_angstrom": {"N177": [-0.36, 0.15, 0.33], "H178": [0.36, -0.15, -0.33], "Si191": [-1.52, 1.14, -0.41], "Si223": [-0.15, -0.93, 1.76], "N270": [0.79, -2.09, 0.78], "N278": [1.22, -0.82, -2.1], "N241": [-1.39, -1.74, -1.48], "Si217": [-0.34, -2.81, -0.48], "Si201": [-0.44, -0.86, -2.8], "H180": [2.69, -0.06, 1.28], "N235": [0.35, 0.28, 2.97], "N281": [-2.68, 0.53, -1.55], "N283": [-2.56, 1.8, 0.81], "N236": [-1.35, 2.63, -1.31], "Si203": [-3.02, -1.03, -1.11], "N250": [-2.24, 0.09, 2.73], "H158": [0.49, 1.18, -3.31], "N181": [-3.46, -0.85, 0.54], "Si232": [-3.38, 0.52, 1.54]}}], "hydrogen's_vibrations_in_r²SCAN": {"charge": "0", "stretches_with_only_that_bond's_atoms_moving_per_cm": [{"bond": "N177–H178", "length_angstrom": 1.024, "with_H": {"harmonic": 3308, "anharmonic_fundamental": 3098}, "with_D": {"harmonic": 2417, "anharmonic_fundamental": 2306}}], "harmonic_modes_of_its_H_with_all_other_atoms_held_per_cm": [754, 1246, 3201], "their_zero_point_energy_eV": {"H": 0.322, "D": 0.228}}, "run_times": ["r²SCAN relaxation in our DFT code, 33 runs (291 to 293 atoms): 58 to 905 s each on 16 vCPUs (AMD EPYC, AMD EPYC 9755, Intel Xeon, Intel Xeon 6975P-C).", "search of the defect's forms with the learned potential PET-MAD, 4 runs (291 to 293 atoms): 256 to 636 s each on 16 vCPUs (AMD EPYC, Intel Xeon).", "r²SCAN single point with a search for lower states in our DFT code, 8 runs (291 to 293 atoms): 137 to 454 s each on 16 vCPUs (AMD EPYC, AMD EPYC 9755, Intel Xeon, Intel Xeon 6975P-C).", "r²SCAN rough single points on the proposed forms in our DFT code, 6 runs (291 to 293 atoms): 94 to 374 s each on 16 vCPUs (AMD EPYC, Intel Xeon).", "HSE06 relaxation in our DFT code, 6 runs (291 to 293 atoms): 342 to 651 s each on 16 vCPUs (AMD EPYC, AMD EPYC 9755, Intel Xeon, Intel Xeon 6975P-C).", "HSE06 single point with a search for lower states in our DFT code (292 atoms): 37 s on one H200.", "HSE06 relaxation in our DFT code, 2 runs (291 to 293 atoms): 365 to 917 s each on 32 vCPUs (AMD EPYC, Intel Xeon).", "HSE06 single point with a search for lower states in our DFT code, 7 runs (291 to 293 atoms): 617 to 2,110 s each on 32 vCPUs (AMD EPYC, AMD EPYC 9755, Intel Xeon).", "HISS single point with a search for lower states in our DFT code, 4 runs (291 to 292 atoms): 978 to 2,016 s each on 32 vCPUs (AMD EPYC, Intel Xeon).", "HISS single point with a search for lower states in our DFT code (292 atoms): 59 s on one H200.", "TASK single point with a search for lower states in our DFT code, 4 runs (291 to 292 atoms): 134 to 273 s each on 16 vCPUs (AMD EPYC, Intel Xeon).", "relaxations with a learned potential, and not DFT, 11 runs (292 to 293 atoms): 7 to 20 s each on one shared H100.", "r²SCAN displacements of hydrogen in our DFT code (292 atoms): 544 s on 16 vCPUs (AMD EPYC).", "r²SCAN relaxation in our DFT code, 10 runs (292 to 293 atoms): 12 to 26 s each on one H100.", "r²SCAN single point with a search for lower states in our DFT code, 3 runs (293 atoms): 14 to 20 s each on one H100.", "HSE06 relaxation in our DFT code, 3 runs (293 atoms): 18 to 31 s each on one H100.", "HSE06 single point with a search for lower states in our DFT code (293 atoms): 40 s on one H100."]}